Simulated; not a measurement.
{"series": "Loss of Cl from BClₙ(OiPr)₃₋ₙ as a radical, in the gas", "what_changes": "the number of Cl ligands, n", "about": "These values are gathered from the members' own records, and the series may have further members that aren't given here. A pair of members is compared in the methods that have both. The methods disagree on it if two put it in opposite orders, each by more than any stated margin, and it's otherwise too close to tell if one is within that margin. Signs are counted likewise. A percentage is null where the mean size is within the margin. Agreement between methods doesn't show that they're right.", "quantities": [{"quantity": "the reaction's enthalpy at 298 K, in kJ/mol", "methods_and_checks": ["Single points, in Gaussian bases, on PBE0-D3(BJ) structures, with shared vibrational and spin–orbit terms. CCSD(T) is in a triple-zeta basis, with MP2's correction to quadruple zeta. A member may never have been made. The check that follows covers only the members that are marked as within it. On 36 measured main-group bond enthalpies (nearly all to H, halogens or alkyls, and none of them to Ga or In), ωB97M-V is off by a mean of 10 kJ/mol (3.1%), and passes the marks that were set beforehand."], "members": [{"member": "BCl(OiPr)2", "ωB97M-V": 524.4, "PBE0-D3(BJ)": 505.9, "r²SCAN-D4": 501.9, "ωB97M(2)": 516.3, "CCSD(T)": 510.5}, {"member": "BCl2(OiPr)", "ωB97M-V": 510.6, "PBE0-D3(BJ)": 494.2, "r²SCAN-D4": 488.5, "ωB97M(2)": 503.5, "CCSD(T)": 495.9}, {"member": "BCl3", "ωB97M-V": 503.8, "PBE0-D3(BJ)": 488.6, "r²SCAN-D4": 481.4, "ωB97M(2)": 497.6, "CCSD(T)": 488.1}], "agreement": {"margin": 4.0, "all methods": {"on_each_member's_sign": {"agree": 3, "disagree": 0}, "on_each_pair's_order": {"agree": 3, "disagree": 0}}, "PBE0-D3(BJ) against ωB97M-V": {"on_each_member's_sign": {"agree": 3, "disagree": 0}, "on_each_pair's_order": {"agree": 3, "disagree": 0}, "mean_difference": -16.7, "mean_absolute_difference_as_percent_of_the_mean_size": 3.3, "mean_absolute_difference_in_changes_between_members_as_percent_of_their_mean_size": 16.0}, "r²SCAN-D4 against ωB97M-V": {"on_each_member's_sign": {"agree": 3, "disagree": 0}, "on_each_pair's_order": {"agree": 3, "disagree": 0}, "mean_difference": -22.3, "mean_absolute_difference_as_percent_of_the_mean_size": 4.4, "mean_absolute_difference_in_changes_between_members_as_percent_of_their_mean_size": 1.9}, "ωB97M(2) against ωB97M-V": {"on_each_member's_sign": {"agree": 3, "disagree": 0}, "on_each_pair's_order": {"agree": 3, "disagree": 0}, "mean_difference": -7.13, "mean_absolute_difference_as_percent_of_the_mean_size": 1.4, "mean_absolute_difference_in_changes_between_members_as_percent_of_their_mean_size": 9.2}, "CCSD(T) against ωB97M-V": {"on_each_member's_sign": {"agree": 3, "disagree": 0}, "on_each_pair's_order": {"agree": 3, "disagree": 0}, "mean_difference": -14.8, "mean_absolute_difference_as_percent_of_the_mean_size": 2.9, "mean_absolute_difference_in_changes_between_members_as_percent_of_their_mean_size": 8.7}}}, {"quantity": "the length of the bond that breaks, in Å", "methods_and_checks": ["Relaxed in PBE0-D3(BJ), in the DFT code. On 33 measured gas-phase bond lengths, PBE0-D3(BJ) is off by a mean of 0.009 Å (0.5%), and passes the marks that were set beforehand."], "members": [{"member": "BCl(OiPr)2", "PBE0-D3(BJ)": 1.78}, {"member": "BCl2(OiPr)", "PBE0-D3(BJ)": 1.765}, {"member": "BCl3", "PBE0-D3(BJ)": 1.737}]}]}